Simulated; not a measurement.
{"property": "core-level binding energies and their shifts (XPS)", "surface": "amorphous SiO₂ with 4.1 OH per nm²", "species": "TiBr4 (titanium tetrabromide), adsorbed whole. No atom of it is within bonding distance of the surface. It accepts 1 hydrogen bond.", "structure_from": "r²SCAN+rVV10 in our DFT code relaxed it, after a search with a learned potential. It's the lowest structure found in which the adsorbate stays whole, and its reactions, which may lead lower, weren't searched for. In that functional it lies at -0.71 eV from the clean slab and the free adsorbate.", "series": ["Core levels after adsorption of compounds of Ti on amorphous SiO₂ with 4.1 OH per nm², changing the ligands", "Core levels after adsorption of TiBr4 on hydroxylated SiO₂, changing its form and face", "Core levels after adsorption of TiBr4 on the metals, nitrides and oxides that meet in selective deposition, changing the surface"], "slab": "The slab was cut from a glass that the learned potential PET-MAD-S 1.6 quenched from the melt, and that r²SCAN+rVV10 relaxed to zero stress. Its lower part is held, and the cut bonds there are capped with H or OH. That potential chose which silanols to condense, and annealed the top, and r²SCAN+rVV10 then chose among several forms. Here its cell has 60 O, 29 Si, 12 H, Ti and 4 Br in all, on 1.45 nm², which makes 0.69 of the added species per nm². This is one patch of 1.5 nm² of one glass, whose sites differ from each other and from other patches'. It has strained small rings, and hollows about 5 Å deep. The clean face is metastable, as a rearranged form of a slab of 101 atoms lies about 1.6 eV lower in r²SCAN+rVV10.", "definition": "A binding energy is the energy that takes one electron out of that atom's core shell, with the other electrons relaxed and the nuclei held, as in the main line of an X-ray photoelectron spectrum (XPS). It counts from the clean face's vacuum level, with the substrate's own lines held where they are on the clean face, as spectra are aligned in practice. A measured spectrum counts from the sample's Fermi level, and so lies several eV lower, so it's the distances between the lines here, the substrate's included, that compare with one. A shift is this line less the other, so that a positive one is a higher binding energy. Its initial-state part is the change in the depth of the shell's Kohn–Sham level without a hole, and its final-state part is the rest, which is negative where the hole is better screened. Satellites, multiplets and vibrations are left out.", "method": "Plane-wave PAW DFT in VASP 6.6.1, in r²SCAN, HSE06 and PBEsol, all on that one structure, with a cutoff of 450 eV, real-space projectors, Gaussian smearing of 0.05 eV, the Γ point, and the Coulomb kernel cut off across the vacuum. The PAW files are O, Si_GW, H, Ti_sv and Br_GW. Each energy is the difference of two self-consistent total energies, with and without the hole (ΔSCF). The hole is spherical and has no spin, and the rest of the core is frozen. The runs have no spin. The electron leaves the slab. Our own classical correction turns the thin slab, with a hole in every cell, into a thick solid with one hole. It treats the hole as a charge in a layered dielectric (after Komsa and Pasquarello, Phys. Rev. Lett. 110, 095505, 2013), whose permittivity is the slab's own answer to a field in r²SCAN. With a hole the bands' fillings are held, with few or no empty bands, so VASP's warnings of too few bands and of their order are expected. The energy is minimised until a step gains under 3 meV, or for at most 16 steps (twice, if those still gain over 30), in PBEsol from the ground state's orbitals, and then in each other functional from the last one's. That aims at the state which grows out of the ground state, though where the hole pulls an empty level down, electrons can drift into it. Charges are Bader's, from critic2, and count the hole's own. They're only a rough guide to a shift, since a hole makes its atom's basin swell, and the border between two atoms of one element moves easily. So a species' gain of Bader electrons overstates what the hole draws from the slab, most of all where its atom is bonded to the surface. A bond here is a distance within about 0.4 Å of the sum of two covalent radii.", "scale": "The calculation gives only differences, so each functional is made to match one measured line of each element, which no shift depends on: Ti 2p3/2 at 453.8 eV from the Fermi level in titanium (as given by the X-Ray Data Booklet), with HSE06 made to match r²SCAN on TiCl4 gas instead; Br 3d5/2 at 77.36 eV in HBr gas (as given by Beach, 1985); O 1s at 539.9 eV in H2O gas (as given by Ozaki et al., 2016); Si 2p3/2 at 107.1 eV in SiH4 gas (our estimate from the 107.3 eV that Ozaki et al., 2016 give for Si 2p, which we take for the doublet's centre). ", "known_errors": "Our lab check was on OH, water and small molecules on oxides, half of them on TiO₂. r²SCAN missed 14 measured shifts between two lines of one element in one sample by 0.30 eV on average, or 11% of their mean size (HSE06 by 0.31 eV and PBEsol by 0.29 eV), and by 1.1 at most, and had the right sign in 14 of the 14 of 0.2 eV or more. It missed 4 distances between lines of unlike elements by 0.34 eV on average, or 0.16% (HSE06 by 0.26 eV and PBEsol by 0.53 eV), and by 0.5 at most. That met our own marks. It had no case like this one, with such a species on this sort of substrate, so these values' errors may be larger. A transition metal's own line in a compound is less sure: r²SCAN missed 6 measured shifts of Ti, Cr, Fe and Co between gases by 0.45 eV on average, or 18% (HSE06 by 0.30 eV). The scale of Ti is set in a metallic crystal, and carries over to other materials less well. On such scales r²SCAN's binding energies of gases were off from measurements by -0.1 to +0.1 eV for Sn, -1.2 to -0.3 eV for Ti, -1.1 to -0.3 eV for Cr, +0.3 to +0.4 eV for Fe and +0.2 to +0.9 eV for Co (at most 0.3%), and no other element was tested. A distance between such a line and another element's has that error too, and shifts between like compounds should be surer. On the molecules by which we chose the PAW files, r²SCAN's shifts differed on average from those of all-electron PySCF, whose whole core relaxes, by 0.09 eV for Ti (3%; 3 molecules; 0.10 eV in the final-state part alone), 0.08 eV for Br (3%; 4 molecules; 0.01 eV in the final-state part alone), 0.03 eV for O (2%; 8 molecules; 0.05 eV in the final-state part alone) and 0.18 eV for Si (7%; 6 molecules; 0.11 eV in the final-state part alone). In tests on a few insulators and semiconductors, a line moved by 0.03 eV on average and 0.16 at most with the holes twice as far apart, at the same coverage (21 holes, in PBEsol); by 0.03 eV on average and 0.10 at most with a thicker slab (9 holes, in PBEsol); by 0.01 eV on average and 0.08 at most with a finer k-mesh (15 holes, in PBEsol); by 0.03 eV on average and 0.13 at most with a cutoff of 600 eV and exact projectors (9 holes, in r²SCAN). Between our thin slabs of one compound, the distance of the substrate's own lines from each other varies by up to about 0.4 eV (0.7 in SrTiO₃). No shift of a surface species from a free molecule was checked against measurements, and such a one also has the error of the face's vacuum level. The lines are for this coverage, and include the field of the species in the other cells. In three PBEsol tests outside metals, a quarter of the coverage moved a line by 0.14 to 0.37 eV, or 14 to 27% of the species' change to the vacuum level. A line also depends on its structure: bonds 0.02 Å shorter moved one molecule's Hf 4f by 0.22 eV.", "substrate": {"about": "Its own lines are of a hole on one atom near the clean slab's middle, which is only 5 Å under its outermost atoms, moved by their initial-state shifts to the mean of that element's atoms there.", "binding_energy_eV": {"Si 2p3/2": {"r²SCAN": 108.86, "HSE06": 108.91, "PBEsol": 108.59}, "O 1s": {"r²SCAN": 538.2, "HSE06": 538.17, "PBEsol": 538.16}}, "standard_deviation_of_those_atoms'_levels_in_r²SCAN_eV": {"Si": 0.18, "O": 0.16}, "electronic_permittivity_in_the_slab's_middle_in_r²SCAN": 2.3, "change_of_the_vacuum_level_from_the_clean_face's_in_r²SCAN_eV": -0.04}, "lines": [{"line": "Ti 2p3/2", "atom": "Ti1", "which_is": "Ti in TiBr4 (which has no bond to the surface), bonded to 4 Br", "atoms_like_it_with_itself": 1, "bond_lengths_ang": {"Br": [2.3, 2.31, 2.32, 2.36]}, "height_over_the_clean_face's_outermost_heavy_atom_ang": 0.2, "binding_energy_eV": {"r²SCAN": 463.5, "HSE06": 463.48, "PBEsol": 463.05}, "shifts": [{"from": "free TiBr4's Ti bonded to 4 Br", "eV": {"r²SCAN": -0.64, "HSE06": -0.61, "PBEsol": -0.7}, "initial-state_part_in_r²SCAN_eV": 0.12, "final-state_part_in_r²SCAN_eV": -0.76}], "in_r²SCAN": {"bader_charge_without_and_with_the_hole_e": [1.82, 1.52], "species'_gain_of_bader_electrons_with_the_hole": 0.12, "correction_for_the_hole's_images_already_included_eV": 2.35}}, {"line": "Br 3d5/2", "atom": "Br2", "which_is": "Br in TiBr4 (which has no bond to the surface), bonded to Ti", "atoms_like_it_with_itself": 4, "bond_lengths_ang": {"Ti": [2.31]}, "height_over_the_clean_face's_outermost_heavy_atom_ang": -1.7, "binding_energy_eV": {"r²SCAN": 75.31, "HSE06": 75.33, "PBEsol": 75.26}, "shifts": [{"from": "free TiBr4's Br bonded to Ti", "eV": {"r²SCAN": -0.74, "HSE06": -0.75, "PBEsol": -0.79}, "initial-state_part_in_r²SCAN_eV": 0.1, "final-state_part_in_r²SCAN_eV": -0.84}], "in_r²SCAN": {"bader_charge_without_and_with_the_hole_e": [-0.41, 0.16], "species'_gain_of_bader_electrons_with_the_hole": 0.06, "range_of_the_like_atoms'_initial-state_shifts_from_this_one_eV": [0.0, 0.18], "correction_for_the_hole's_images_already_included_eV": 2.28}}], "agreement_of_the_functionals": {"shifts_whose_sign_they_agree_on": 2, "shifts_whose_sign_they_disagree_on": 0, "their_mean_span": "0.07 eV, or 11% of the shifts' mean size"}, "structure": {"about": "In Å, with z along the outward normal. The atoms with lines are numbered, and the rest of the species and the slab's nearest atoms follow.", "cell_ang": [[12.048, 0.0, 0.0], [-0.184, 12.041, 0.0], [0.0, 0.0, 22.0]], "atoms": ["Ti1 0.00 0.00 0.00", "Br2 1.27 0.42 -1.88", "Br -0.77 2.00 0.89", "Br -1.85 -1.33 -0.60", "Br 1.23 -1.13 1.58", "H -3.63 0.38 -0.43", "O 3.70 -1.66 -2.87", "H -4.60 -3.11 0.13", "O 4.01 -1.67 -0.22", "O -4.31 -3.69 -0.57", "O -4.40 0.95 -0.54", "H 4.17 -0.71 -0.36", "O -3.33 3.39 -0.99", "O -1.76 0.17 -3.77"]}, "run_times": ["the ground state of a slab in VASP, in PBEsol and then r²SCAN and then HSE06, with its answer to a field (106 atoms): 937 s on 16 vCPUs (AMD EPYC).", "a core hole of a slab in VASP, in PBEsol and then r²SCAN and then HSE06, 2 runs (106 atoms): 515 to 855 s each on 16 vCPUs (AMD EPYC)."]}